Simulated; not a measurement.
{"material": "amorphous SiO₂/largely crystalline HfO₂ with an oxide layer of 50% Ge and 50% Zr", "family": "dipole layers between amorphous silica and largely crystalline hafnia", "design": {"dopant": "Ge", "codopant": "Zr", "share": 50}, "added_cations_1e14_per_cm2": {"Ge": 3.63, "Zr": 3.63}, "method": "Learned potentials made this structure. NEP89 quenched the two films, and PET-MAD relaxed them, and then, with every mass set to 25 u, melted the middle of the stack at 5000 K, held it at 3200 K for 4.5 ps, cooled it to 1400 K in 9 ps and then to 100 K, and relaxed it. r²SCAN at 500 eV (PAW, Γ point, dipole correction) then relaxed it for up to 12 steps, towards 0.12 eV/Å. Atoms tagged 0 stayed where the potentials put them, and those tagged 2 moved as one body. The undoped stacks' and crystalline oxides' values were calculated beforehand in the DFT code, with the same PAW files. A threshold shift is the vacuum step of a blank, which is the same stack with a layer of HfO₂, less this stack's.", "check_against_measurements": "This method missed its check: for six elements, differences between mean shifts were 0.32 V off, where 0.25 was allowed and predicting no change gives 0.44. That supports a large change's direction, and not its size. The other quantities are unchecked. No measured shift was compared for Ge. No measured shift was compared for Zr.", "limits": "There is no silicon channel, gate metal or fixed charge, and the layer was put at the interface by hand. The potentials have no explicit long-range electrostatics. PET-MAD's energies favour large dipoles more than r²SCAN's do, so it probably exaggerates differences between layers. The slab's free faces can set its gap. The melt's height is fixed by an assumed volume for each oxide, which the added thickness mostly repeats.", "note": "This is one small glass. Its step scatters from glass to glass by 0.6 to 1.2 V, depending on the layer, so only the mean of many is a prediction. A state's shares are as the DFT code divides it among the atoms, and another division would give other shares.", "zero_of_the_shifts": "The blank only adds HfO₂ to HfO₂, which should shift nothing, yet its vacuum step lies 0.26 ± 0.05 V from that of the stack with no layer, for an unknown cause. So the zero of these shifts is unsure by about that much, and those from the blank were mostly more negative than the measured ones. This layer's mean shift is negative from the blank and positive from the stack with no layer, so the calculation doesn't show which way it moves a threshold.", "threshold_shift_of_all_cells_V": {"mean": -0.046, "standard_error": 0.062, "cells": 127, "mean_from_the_stack_with_no_layer": 0.218}, "r2SCAN": {"vacuum_step_hafnia_less_silica_eV": -0.472, "slab_gap_eV": 3.752, "highest_filled_state_shares": {"Si": 0.0, "O": 0.95, "Hf": 0.05, "Zr": 0.0, "Ge": 0.0}, "lowest_empty_state_shares": {"Si": 0.05, "O": 0.52, "Hf": 0.03, "Zr": 0.21, "Ge": 0.19}, "threshold_shift_V": -1.036, "largest_force_left_eV_per_angstrom": 0.095, "dopants": {"Ge": {"effective_coordination_number": 3.93, "oxygen_bond_angstrom": 1.769, "share_of_its_oxygens_on_Si": 0.31, "share_of_its_oxygens_on_Hf": 0.5}, "Zr": {"effective_coordination_number": 4.83, "oxygen_bond_angstrom": 2.072, "share_of_its_oxygens_on_Si": 0.26, "share_of_its_oxygens_on_Hf": 0.47}}, "Si_O_Si_bridges": 44, "oxygens_on_one_Si": 8, "O_O_bonds": 0}, "structure_from_the_learned_potentials": {"cell_angstrom": [10.5, 10.5, 29.0], "elements": "Si O O O O O O Si O Si O O Si O Si Si O O O O O O O Si O Si Si Si O Si O O Si O Si O O O Si Si O O O O O O Si Si O O O O O O Si Si O O O O O Si Si O O O O Si O Si O Si O Hf Hf O Hf Hf Hf O O Hf Hf O O Hf Hf O Hf O O O O O O O Hf O Hf Hf O O O Hf O O O O O O Hf O O Hf O O O Hf O O O Hf O O O Hf O Hf O O O O O O O Hf Hf O Hf Hf O O O O O Zr O O O O O Ge Ge O O Zr Ge O O O Zr Ge O Zr O O O O", "tags": "000101010101000101100110101010011100000101101001111000110010110010111110122221212221221211212122211112212211221111111222222112211121212112212111111111111111111111111111", "positions_angstrom": [[4.192, 7.309, 6.186], [10.113, 2.678, 6.862], [5.676, 0.878, 5.064], [3.658, 4.768, 12.326], [7.445, 2.252, 6.569], [5.578, 7.171, 12.988], [2.158, 2.069, 6.34], [4.942, 8.176, 11.84], [2.629, 6.923, 5.958], [0.598, 0.137, 11.432], [1.363, 6.406, 8.286], [2.225, 5.283, 10.422], [7.486, 5.762, 8.52], [6.693, 7.176, 8.407], [5.198, 10.013, 5.883], [8.523, 0.268, 9.69], [8.448, 8.192, 6.319], [7.776, 5.363, 10.079], [9.41, 6.115, 12.201], [10.499, 6.681, 5.918], [5.989, 3.708, 5.196], [2.755, 2.638, 10.985], [0.276, 1.566, 12.084], [3.377, 1.341, 7.136], [0.418, 9.54, 12.564], [1.363, 6.176, 6.658], [10.144, 2.92, 12.603], [5.959, 2.256, 5.946], [3.068, 6.722, 18.123], [1.162, 3.162, 7.022], [6.44, 9.789, 6.904], [8.234, 8.057, 13.53], [1.26, 4.96, 9.197], [9.976, 10.439, 10.308], [8.837, 1.728, 7.166], [5.156, 6.067, 5.826], [8.263, 9.516, 8.722], [6.666, 4.734, 7.566], [5.213, 7.354, 9.024], [9.13, 5.096, 10.957], [4.788, 8.552, 5.28], [4.724, 1.041, 10.573], [4.665, 5.973, 9.831], [4.737, 2.256, 7.046], [7.3, 0.328, 10.744], [1.644, 3.34, 8.577], [6.424, 5.077, 5.972], [5.918, 0.539, 11.582], [6.364, 1.59, 12.737], [1.033, 3.821, 12.777], [9.065, 3.618, 11.627], [8.926, 6.031, 7.836], [8.643, 1.626, 8.774], [3.774, 10.405, 6.552], [2.604, 3.388, 12.409], [9.34, 6.899, 13.656], [4.245, 7.67, 7.783], [7.83, 5.786, 5.471], [5.394, 8.354, 10.264], [1.404, 4.589, 6.335], [3.479, 7.387, 11.67], [0.563, 9.234, 14.142], [8.938, 6.659, 6.326], [8.978, 0.225, 6.554], [9.129, 2.513, 13.857], [2.813, 1.052, 8.633], [10.311, 4.966, 9.866], [3.137, 1.218, 10.238], [2.128, 0.12, 10.896], [3.558, 5.887, 11.039], [5.249, 9.704, 12.259], [8.029, 9.513, 7.112], [3.339, 6.794, 15.066], [9.592, 1.504, 23.51], [4.344, 9.337, 22.409], [0.845, 7.898, 23.933], [6.093, 1.502, 23.51], [2.353, 5.676, 16.545], [9.592, 6.753, 23.509], [4.387, 9.611, 20.336], [2.594, 8.221, 22.116], [7.842, 9.34, 22.412], [2.593, 6.75, 23.506], [4.339, 4.23, 20.188], [0.839, 5.458, 23.875], [0.843, 4.087, 22.407], [9.661, 5.78, 19.784], [7.838, 5.46, 23.882], [2.494, 0.398, 19.886], [2.53, 9.492, 18.476], [7.844, 2.652, 23.936], [9.524, 7.241, 18.178], [6.093, 2.973, 22.12], [0.759, 9.586, 20.313], [7.844, 7.902, 23.936], [4.342, 7.898, 23.935], [7.841, 4.09, 22.41], [4.2, 1.572, 19.591], [7.859, 8.38, 18.553], [6.13, 0.575, 19.852], [5.665, 9.776, 14.708], [2.593, 2.97, 22.115], [4.341, 2.649, 23.934], [4.356, 8.284, 18.738], [7.838, 0.211, 23.884], [9.581, 0.251, 21.925], [6.237, 1.812, 17.998], [7.888, 4.313, 20.204], [0.845, 2.649, 23.934], [2.588, 0.246, 21.924], [2.62, 5.507, 19.805], [0.973, 6.894, 19.759], [0.588, 5.013, 16.129], [4.488, 3.119, 18.34], [10.187, 10.245, 15.066], [4.355, 6.805, 20.191], [3.146, 2.42, 13.599], [0.843, 9.337, 22.408], [9.591, 8.225, 22.121], [6.088, 0.25, 21.924], [0.839, 0.208, 23.877], [4.343, 4.088, 22.407], [2.589, 5.496, 21.923], [7.755, 9.631, 20.206], [4.249, 8.967, 16.645], [6.093, 6.75, 23.509], [6.087, 5.499, 21.923], [6.143, 5.772, 19.806], [3.44, 4.311, 15.386], [0.821, 4.477, 20.286], [4.343, 0.207, 23.88], [4.038, 1.879, 16.474], [6.094, 8.223, 22.121], [7.889, 1.69, 19.956], [9.58, 5.5, 21.924], [7.86, 3.125, 18.439], [9.699, 0.615, 19.738], [9.592, 2.974, 22.121], [2.593, 1.501, 23.507], [0.72, 8.415, 18.474], [4.342, 5.456, 23.879], [8.535, 3.413, 16.146], [9.347, 1.727, 17.85], [0.951, 1.557, 19.629], [0.207, 7.625, 14.143], [6.739, 8.144, 14.81], [1.171, 2.203, 15.669], [6.107, 7.248, 18.359], [2.166, 9.439, 14.506], [6.29, 3.884, 14.129], [6.102, 4.352, 18.248], [9.376, 4.94, 16.265], [2.864, 2.572, 15.355], [2.803, 4.234, 18.027], [5.929, 9.786, 18.354], [4.98, 5.434, 14.282], [2.894, 8.414, 15.708], [8.825, 5.922, 14.892], [9.105, 4.81, 18.043], [1.46, 7.807, 16.592], [9.736, 1.558, 15.888], [7.219, 2.41, 14.045], [7.893, 6.876, 20.062], [5.912, 0.114, 16.437], [6.028, 6.396, 15.509], [9.632, 9.702, 18.313], [7.397, 9.047, 16.514], [7.427, 1.287, 15.389]]}, "structure_after_r2SCAN": {"cell_angstrom": [10.5, 10.5, 29.0], "elements": "Si O O O O O O Si O Si O O Si O Si Si O O O O O O O Si O Si Si Si O Si O O Si O Si O O O Si Si O O O O O O Si Si O O O O O O Si Si O O O O O Si Si O O O O Si O Si O Si O Hf Hf O Hf Hf Hf O O Hf Hf O O Hf Hf O Hf O O O O O O O Hf O Hf Hf O O O Hf O O O O O O Hf O O Hf O O O Hf O O O Hf O O O Hf O Hf O O O O O O O Hf Hf O Hf Hf O O O O O Zr O O O O O Ge Ge O O Zr Ge O O O Zr Ge O Zr O O O O", "tags": "000101010101000101100110101010011100000101101001111000110010110010111110122221212221221211212122211112212211221111111222222112211121212112212111111111111111111111111111", "positions_angstrom": [[4.192, 7.309, 6.186], [10.113, 2.678, 6.862], [5.676, 0.878, 5.064], [3.703, 4.796, 12.27], [7.445, 2.252, 6.569], [5.654, 7.209, 12.872], [2.158, 2.069, 6.34], [4.95, 8.227, 11.79], [2.629, 6.923, 5.958], [0.677, 0.16, 11.331], [1.363, 6.406, 8.286], [2.217, 5.326, 10.416], [7.486, 5.762, 8.52], [6.693, 7.176, 8.407], [5.198, 10.013, 5.883], [8.573, 0.26, 9.684], [8.448, 8.192, 6.319], [7.777, 5.364, 10.071], [9.494, 6.151, 12.104], [10.499, 6.681, 5.918], [5.989, 3.708, 5.196], [2.83, 2.679, 10.904], [0.36, 1.632, 11.878], [3.377, 1.341, 7.136], [0.448, 9.604, 12.482], [1.363, 6.176, 6.658], [10.224, 2.934, 12.504], [5.959, 2.256, 5.946], [3.232, 6.762, 17.912], [1.162, 3.162, 7.022], [6.44, 9.789, 6.904], [8.352, 8.137, 13.379], [1.272, 4.958, 9.189], [10.071, 10.427, 10.192], [8.837, 1.728, 7.166], [5.156, 6.067, 5.826], [8.263, 9.516, 8.722], [6.666, 4.734, 7.566], [5.213, 7.354, 9.024], [9.154, 5.105, 10.912], [4.788, 8.552, 5.28], [4.81, 1.092, 10.494], [4.675, 5.987, 9.828], [4.737, 2.256, 7.046], [7.38, 0.312, 10.769], [1.644, 3.34, 8.577], [6.424, 5.077, 5.972], [5.967, 0.575, 11.545], [6.404, 1.637, 12.686], [1.1, 3.842, 12.706], [9.084, 3.65, 11.61], [8.926, 6.031, 7.836], [8.643, 1.626, 8.774], [3.774, 10.405, 6.552], [2.668, 3.414, 12.332], [9.44, 6.969, 13.532], [4.245, 7.67, 7.783], [7.83, 5.786, 5.471], [5.379, 8.405, 10.212], [1.404, 4.589, 6.335], [3.485, 7.435, 11.64], [0.686, 9.251, 14.036], [8.938, 6.659, 6.326], [8.978, 0.225, 6.554], [9.241, 2.45, 13.742], [2.813, 1.052, 8.633], [10.306, 4.921, 9.805], [3.212, 1.239, 10.215], [2.234, 0.123, 10.883], [3.554, 5.93, 11.023], [5.218, 9.765, 12.187], [8.029, 9.513, 7.112], [3.452, 6.808, 14.877], [9.738, 1.563, 23.311], [4.49, 9.396, 22.21], [0.991, 7.957, 23.734], [6.239, 1.561, 23.311], [2.463, 5.712, 16.365], [9.738, 6.812, 23.31], [4.522, 9.666, 20.138], [2.74, 8.28, 21.917], [7.988, 9.399, 22.213], [2.739, 6.809, 23.307], [4.483, 4.289, 19.991], [0.986, 5.516, 23.676], [0.989, 4.146, 22.208], [9.816, 5.842, 19.596], [7.984, 5.519, 23.683], [2.639, 0.452, 19.688], [2.679, 9.553, 18.265], [7.99, 2.711, 23.737], [9.673, 7.298, 17.985], [6.239, 3.032, 21.922], [0.906, 9.641, 20.108], [7.99, 7.96, 23.737], [4.488, 7.957, 23.736], [7.987, 4.149, 22.211], [4.332, 1.633, 19.411], [8.012, 8.434, 18.373], [6.269, 0.634, 19.666], [5.842, 9.811, 14.536], [2.739, 3.029, 21.916], [4.487, 2.708, 23.735], [4.497, 8.332, 18.548], [7.984, 0.27, 23.686], [9.727, 0.31, 21.726], [6.367, 1.883, 17.832], [8.03, 4.378, 20.014], [0.991, 2.708, 23.735], [2.734, 0.305, 21.725], [2.762, 5.564, 19.608], [1.135, 6.952, 19.536], [0.698, 5.066, 15.912], [4.627, 3.178, 18.173], [10.343, 10.248, 15.001], [4.496, 6.869, 20.003], [3.22, 2.41, 13.479], [0.989, 9.396, 22.209], [9.738, 8.284, 21.922], [6.234, 0.308, 21.725], [0.986, 0.266, 23.678], [4.489, 4.146, 22.208], [2.736, 5.555, 21.724], [7.894, 9.692, 20.007], [4.404, 8.986, 16.441], [6.239, 6.809, 23.31], [6.233, 5.558, 21.724], [6.291, 5.838, 19.618], [3.56, 4.322, 15.234], [0.968, 4.544, 20.081], [4.489, 0.266, 23.681], [4.176, 1.883, 16.314], [6.24, 8.282, 21.922], [8.023, 1.751, 19.782], [9.726, 5.559, 21.724], [7.983, 3.184, 18.271], [9.843, 0.678, 19.559], [9.738, 3.033, 21.922], [2.739, 1.56, 23.308], [0.863, 8.488, 18.277], [4.488, 5.515, 23.68], [8.652, 3.468, 15.958], [9.487, 1.804, 17.701], [1.094, 1.609, 19.436], [0.335, 7.644, 13.996], [6.872, 8.165, 14.696], [1.294, 2.233, 15.558], [6.257, 7.311, 18.183], [2.302, 9.454, 14.328], [6.433, 3.936, 13.987], [6.236, 4.418, 18.067], [9.49, 4.996, 16.1], [2.981, 2.588, 15.233], [2.934, 4.277, 17.835], [6.044, 9.849, 18.166], [5.095, 5.466, 14.159], [3.038, 8.432, 15.526], [8.893, 6.046, 14.796], [9.24, 4.863, 17.865], [1.595, 7.846, 16.404], [9.868, 1.575, 15.767], [7.336, 2.451, 13.952], [8.049, 6.939, 19.874], [6.01, 0.167, 16.267], [6.132, 6.419, 15.388], [9.777, 9.774, 18.115], [7.537, 9.088, 16.358], [7.53, 1.321, 15.286]]}, "run_times": ["melt and quench of 2 cells with the learned potential PET-MAD, 64 runs (168 atoms): 2,109 to 6,136 s each on 4 vCPUs (AMD EPYC, Intel Xeon).", "r²SCAN relaxation, 128 runs (168 atoms): 109 to 1,569 s each on 16 vCPUs (AMD EPYC, Intel Xeon).", "HSE06 single point, 4 runs (168 atoms): 424 to 1,477 s each on 16 vCPUs (AMD EPYC, Intel Xeon)."]}